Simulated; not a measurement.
{"formula": "Sc2NiCu3", "space_group": "R-3m", "property": "Bader charges", "method": {"name": "r²SCAN, with Bader's analysis of the density", "program": "our DFT code", "known_error": "In our tests on over 100 crystals, our DFT code's and VASP's mean charges of an element differed by 0.01 e in the median, and by about 0.3 e at most, in perchlorates, where our DFT code's match a calculation with all the electrons."}, "notes": ["A Bader charge is not an oxidation state: in a salt it's usually smaller, and in an alloy it also counts how the atoms share the space.", "Our own script averages the atoms' charges, and gives any maximum of the density on a bond between two like atoms of a non-metal or metalloid to those atoms.", "Electrons between the atoms, as in an electride, count as an atom's unless the density has a maximum there."], "structure": {"cell": {"a": 4.952, "c": 12.195}, "sites": [["Sc", "6c", 0, 0, 0.3734], ["Ni", "3a", 0, 0, 0], ["Cu", "9d", 0.5, 0, 0.5]], "relaxed_in": "r²SCAN", "starting_structure": "a calculated one from the Alexandria database"}, "values": {"mean_charges_e": {"Sc": 1.5, "Ni": -0.87, "Cu": -0.71}, "mean_basin_volumes_Å3": {"Sc": 11.3, "Ni": 16.4, "Cu": 15.8}}, "ground_state": {"method": "r²SCAN", "program": "our DFT code", "energy_above_hull_meV_per_atom": 28, "magnetic_order": "none"}, "run_times": {"this_property": ["Our DFT code, r²SCAN single point with Bader charges (6 atoms, 1,024 k-points): 22 s on 4 vCPUs (AMD EPYC)."]}}